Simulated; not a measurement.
{"material": "amorphous Sb₂₇Se₃₈Te₃₅", "nominal_atomic_percent": {"Sb": 27.0, "Se": 38.0, "Te": 35.0}, "how_its_cells_were_made": "A learned potential (a NEP) cooled 6 melts of about 100 atoms (starting temperature 1200 K) at 0.7 K/ps, under 0.3 GPa, and another, PET-MAD, annealed them. VASP, in r²SCAN+rVV10 without spin, then relaxed each glass's atoms and volume at 0 K. The melts were cooled under a load, which was chosen to bring six trial glasses near their measured densities. So fast a quench leaves more disorder than a real glass has, and the composition may really crystallise or unmix.", "cell": "Number 6 of 6. One cell's values scatter about the glass's.", "atoms_in_the_cell": {"Sb": 28, "Se": 39, "Te": 36}, "structure": {"method": "A learned potential's quench, last relaxed in r²SCAN+rVV10 by our DFT code.", "cubic_cell_side_angstrom": 15.041, "positions_angstrom": {"Sb": [[0.6, 9.73, 7.95], [6.78, 6.46, 2.4], [8.49, 9.19, 7.0], [4.44, 8.73, 7.0], [14.44, 7.82, 11.5], [11.56, 11.45, 0.86], [10.23, 7.96, 2.12], [3.12, 7.04, 3.13], [3.1, 3.67, 1.02], [4.81, 9.18, 14.41], [9.82, 5.14, 14.17], [11.13, 12.66, 5.0], [4.99, 12.74, 14.01], [6.19, 1.36, 8.28], [7.93, 7.34, 10.35], [5.53, 5.12, 13.33], [7.67, 14.48, 5.06], [1.58, 2.9, 6.5], [14.67, 13.33, 8.59], [0.3, 2.02, 3.02], [3.39, 9.62, 10.83], [1.96, 10.39, 4.06], [0.29, 6.78, 14.9], [13.14, 5.2, 2.45], [4.84, 1.3, 3.4], [2.27, 13.96, 5.91], [9.87, 13.93, 8.6], [8.91, 10.2, 13.38]], "Se": [[11.34, 12.4, 13.11], [1.53, 7.91, 9.9], [11.39, 11.52, 8.03], [3.71, 7.67, 12.62], [7.82, 6.79, 7.76], [5.1, 8.2, 9.47], [7.73, 3.41, 13.89], [3.66, 6.55, 0.61], [4.21, 9.42, 3.18], [2.98, 0.91, 1.69], [2.31, 12.75, 2.83], [3.79, 1.27, 5.91], [15.02, 11.26, 10.08], [12.72, 6.76, 0.39], [8.39, 13.56, 11.68], [12.03, 3.05, 1.4], [3.76, 3.26, 13.54], [13.01, 2.71, 4.3], [10.75, 14.88, 6.33], [0.37, 9.08, 13.6], [11.76, 3.34, 14.12], [1.66, 3.95, 4.09], [11.53, 9.95, 3.13], [0.11, 5.58, 12.56], [0.52, 3.61, 0.67], [8.07, 8.42, 3.55], [6.32, 10.34, 6.22], [6.01, 10.79, 12.58], [2.93, 11.23, 14.25], [2.18, 14.02, 8.63], [5.12, 5.84, 4.33], [8.01, 10.16, 9.48], [0.31, 9.2, 2.44], [0.23, 0.45, 5.51], [3.08, 10.79, 7.84], [8.66, 12.11, 4.48], [10.95, 6.06, 3.81], [5.64, 13.91, 3.46], [11.44, 9.54, 14.15]], "Te": [[14.64, 11.3, 0.56], [3.18, 4.58, 10.06], [6.94, 2.88, 5.91], [1.23, 7.45, 5.98], [8.85, 1.8, 9.17], [9.77, 4.91, 11.31], [7.72, 7.76, 14.14], [13.85, 5.94, 8.93], [13.42, 0.52, 13.97], [8.83, 4.46, 2.64], [2.46, 1.71, 9.54], [0.48, 1.54, 11.54], [14.32, 13.09, 13.15], [14.9, 13.35, 2.45], [6.76, 2.9, 1.25], [13.45, 3.44, 10.46], [6.45, 13.68, 7.53], [12.7, 2.15, 8.13], [1.7, 14.6, 13.51], [9.29, 0.55, 2.19], [8.35, 11.56, 0.83], [3.5, 5.07, 7.37], [9.53, 3.24, 6.84], [10.77, 14.88, 12.72], [8.43, 14.22, 14.96], [5.93, 4.33, 10.6], [6.76, 0.42, 11.44], [13.83, 8.34, 4.95], [12.13, 14.82, 10.19], [11.71, 14.43, 2.81], [4.05, 14.33, 11.85], [10.71, 7.63, 10.79], [13.69, 4.25, 6.38], [10.44, 10.65, 10.21], [14.76, 11.95, 6.09], [12.77, 8.26, 7.56]]}}, "density": {"method": "The volume that VASP's r²SCAN+rVV10 gave after the learned potential's quench.", "known_error": "It was about 4% under the measured density in 32 chalcogenide glasses and films.", "g_per_cm3": 5.41}, "thermal_conductivity": {"method": "Calculated by the harmonic theory of Allen and Feldman, in r²SCAN+rVV10 without spin, by our plane-wave PAW DFT code. That relaxed the cell's atoms again at its volume, to 0.003 eV/Å, and found its force constants by perturbation theory, at 300 eV and Γ. They were interpolated to 4×4×4 wavevectors. The long-ranged forces of the Born charges are left out in this cell, where the filled and empty levels at that k-point, which may be a defect's, lie within 0.5 eV, and the levels there are smeared by 0.05 eV. A mode's diffusivity sums its couplings to the others by the heat flux, and we gave that sum's delta function a Gaussian's standard deviation of 0.29 meV, which is four spacings of the lower half of the modes. The modes have Bose–Einstein statistics, and the structure is frozen at every temperature. Anharmonicity, the long free paths of sound waves, any electrons' heat and a film's interfaces are left out.", "known_error": "It usually reads low, and it failed its check on changes. For about 35 chalcogenide glasses and films at room temperature, it gave a median of about 0.75 of the measured value, and 0.6 to 1.15 for eight in ten. Most bulk selenides read about 0.7, as did Ge₂Sb₂Te₅, the best-measured film, while one laboratory's films and two Te-rich glasses mostly read high. It followed the changes among bulk Ge–Ga–Se glasses, but among like tellurides it did worse than assuming none. Other temperatures are unchecked, and many such glasses soften or crystallise below 600 K.", "cautions": ["Some of these results are doubtful; see the notes after them."], "at_300_k_w_per_m_k": 0.157, "along_x_y_and_z_at_300_k_w_per_m_k": [0.17, 0.146, 0.155], "by_temperature_w_per_m_k": {"100 K": 0.146, "150 K": 0.153, "200 K": 0.155, "250 K": 0.156, "300 K": 0.157, "400 K": 0.158, "500 K": 0.158, "600 K": 0.158}, "notes_on_the_results": {"cautions": ["In this cell, some interpolated modes away from Γ are imaginary, and are left out."]}}, "run_times": ["r²SCAN+rVV10 relaxation, perturbation theory and Allen–Feldman sums in our DFT code (103 atoms): 3,317 s on 16 vCPUs (AMD EPYC)."]}